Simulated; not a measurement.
{"formula": "Pd2AuBr6", "space_group": "C2/m", "property": "effective masses", "method": {"name": "r²SCAN+rVV10 without spin–orbit coupling or phonons, as the bare bands' conductivity masses, averaged over each edge's carriers at 300 K", "program": "The DFT code and BoltzTraP2 26.3.1", "known_error": "We have no test on magnets or on bands as narrow as its holes', whose masses depend strongly on the functional, and whose real carriers often hop as small polarons."}, "notes": ["A carrier's mass is the harmonic mean over directions.", "The distance to the next band is the least at one k-point, among the states within 0.1 eV of the edge.", "Spin–orbit coupling on its heavy atoms can change the masses markedly.", "The moments are held in their order, which a real crystal may have lost at 300 K. Another order, even of nearly the same energy, can halve or double a heavy mass.", "The remaining notes are on the crystal's structure and ground state.", "Without a U, the gap in r²SCAN+rVV10 of a compound with moments on an open d shell can be several times too narrow.", "r²SCAN+rVV10 can choose the wrong magnetic order, or give one to a crystal that really has none."], "caution": "Some of these results are doubtful; see the notes after them.", "structure": {"cell": {"a": 7.724, "b": 12.911, "c": 6.285, "beta": 119.3}, "sites": [["Pd", "4e", 0.25, 0.25, 0], ["Au", "2c", 0, 0, 0.5], ["Br", "4g", 0, 0.1349, 0], ["Br", "8j", 0.2265, 0.3611, 0.3026]], "relaxed_in": "r²SCAN+rVV10", "starting_structure": "a calculated one from the Alexandria database"}, "values": {"electron_mass_mₑ": 1.2, "electron_masses_by_direction_mₑ": {"along b": 0.6, "at 7° from the normal to the ab plane": 1.5, "at 7° from a": 3.8}, "electron_density_of_states_mass_mₑ": 1.5, "effective_density_of_conduction_states_at_300_K_per_cm3": 4.7e+19, "distance_to_the_next_conduction_band_of_its_spin_eV": 0.08, "hole_mass_mₑ": 3.5, "hole_masses_by_direction_mₑ": {"at 10° from the normal to the bc plane": 1.5, "along b": 9.2, "at 10° from c": 14}, "hole_density_of_states_mass_mₑ": 4.0, "effective_density_of_valence_states_at_300_K_per_cm3": 2e+20, "distance_to_the_next_valence_band_of_its_spin_eV": 0.54}, "ground_state": {"method": "r²SCAN+rVV10", "program": "dft", "energy_above_hull_meV_per_atom": 84, "magnetic_order": "antiferromagnetic"}, "notes_on_the_results": {"notes": ["The gap of these bands, 0.21 eV, is well under HSE06's, 1.05, so their edges may be other states than the real ones, or have other shapes.", "The magnetic cell is twice as large as the crystal's primitive cell. That folds the bands, so the next band can be the same one, brought from another wavevector."]}, "run_times": {"this_property": ["r²SCAN+rVV10 single point with band energies, 6 runs (18 atoms, 196 k-points, spin-polarised): from 52 s (bands at 32 k-points) to 2.9 min (bands at 320 k-points) on 16 vCPUs (Intel Xeon), summing to 11 min.", "BoltzTraP2, band interpolation and Boltzmann transport (18 atoms, 8 bands, 640 irreducible k-points): 13 s on 4 vCPUs (Intel Xeon).", "Together these used 2.8 vCPU-hours."]}}